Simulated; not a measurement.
{"formula": "YOF", "space_group": "R-3m", "property": "barrier to an ion's migration", "of": {"ion": "F", "charge": -1, "mechanism": "vacancy", "path": "the easiest that leads in all three directions"}, "method": {"name": "r²SCAN in a supercell, on paths from nudged elastic bands in the learned potential PET-MAD", "program": "The DFT code, with UPET 0.3.1 and ASE 3.30 for the paths", "known_error": "For halide vacancies in seven simple salts in our tests, plain r²SCAN missed measured barriers by about 0.15 eV on average, and made the fluorides' too low; the highest of those barriers is about 1.0 eV."}, "notes": ["The barrier is the least energy, above the lowest form of one isolated vacancy, at which the hops that were found join into one network in three directions. The energy to make the vacancy, its binding to other defects, and zero-point motion are left out.", "The supercell has 96 atoms and repeats every 10.8 Å, with the crystal's lattice held. The vacancy is made by removing F⁻, against a uniform background charge, so no polaron goes with it.", "The potential's own values, the neighbours at the saddle and the size corrections come from structures that the learned potential PET-MAD relaxed and DFT didn't. The potential was trained on r²SCAN, and has no notion of charge.", "Each energy has its own size correction, for the strain between the defect and its periodic copies, which the potential finds in a cell of 192 atoms.", "The search follows a limited number of forms and hops, and can miss a lower path.", "Fixed settings of the search for hops, unless a run says otherwise: BFGS relaxes the defect's forms to 0.015 eV/Å or for 150 steps, whichever comes first. A band starts with 5 to 9 images between its ends, and has springs of 1 eV/Å² and the improved tangent. FIRE moves it to 0.3 eV/Å or for 25 steps, and then, with its top image climbing and looser limits for the others, to 0.04 eV/Å or for 80 steps. A band that passes a resting place is split there. A top image that hasn't settled is then moved on its own, by BFGS. A hop is given up if its ends relax to other places, if over 0.12 eV/Å is left on its top image, or if an atom jumps over 2.2 Å between images. In a larger cell BFGS relaxes each form and saddle to 0.01 eV/Å or for 110 steps, with a saddle kept from moving along its band. Any band still running 120 minutes into the search is stopped, and so is any relaxation at 180 minutes.", "Fixed settings of DFT's correction of a hop: it takes up to 10 quasi-Newton steps, which start from the potential's force constants and move no atom over 0.2 Å. They end once the next is predicted to change the energy by under 0.02 eV, or 0.06 after the last that is allowed, and that change is added. A saddle whose first forces reach 0.15 eV/Å (rms) is also tested by a step off it.", "The remaining notes are on the crystal's structure and ground state.", "The gap in r²SCAN is typically 20 to 30% too narrow, by our tests."], "values": {"barrier_in_all_three_directions_eV": 1.97, "hops_calculated_in_DFT": [{"between": "two F sites", "length_Å": 4.93, "direction": "along c", "saddle_above_the_lowest_form_eV": 1.97}], "neighbours_of_the_moving_ion": {"at_the_limiting_saddle": "6 O at 2.47 Å and 6 Y at 2.61 Å", "nearest_other_atom_there": "F at 4.07 Å", "nearest_O_there_had_they_not_moved": "2.35 Å", "nearest_O_when_it_is_on_its_lattice_site": "3 at 2.72 Å"}, "size_correction_in_the_barrier_eV": -0.03, "by_the_learned_potential_alone": {"barrier_in_all_three_directions_eV": 1.97, "energies_along_the_limiting_hop_without_size_correction_eV": [0.0, 0.27, 0.8, 1.3, 1.74, 2.0, 1.81, 1.35, 0.86, 0.29, 0.0], "limiting_hop_bows_by_Å": 0.0}}, "structure": {"cell": {"a": 3.797, "c": 18.904}, "sites": [["Y", "6c", 0, 0, 0.2415], ["O", "6c", 0, 0, 0.1213], ["F", "6c", 0, 0, 0.3695]], "relaxed_in": "r²SCAN", "starting_structure": "a measured one from the Crystallography Open Database"}, "ground_state": {"method": "r²SCAN", "program": "dft", "energy_above_hull_meV_per_atom": 0, "magnetic_order": "none"}, "notes_on_the_results": {"notes": ["For the vacancy and the saddle, DFT's energy is that of a structure which the potential relaxed and DFT didn't, since DFT's forces on it were already small. The path also needs 1 other kind of hop, with a lower saddle, which this calculation left to the potential.", "On the potential's vacancy and saddle, r²SCAN found forces of 0.06 eV/Å (rms), so small that the energy to be gained by relaxing was only estimated.", "The easiest path, which crosses the crystal in the ab plane, takes 0.13 eV, by a calculation that rests partly on structures which only the potential relaxed.", "In the supercell the potential has 0.16 eV for the saddle that limits its own easiest path, and on the same structures, with no atom moved, a second potential, PET-OMat, has 0.14 eV."]}, "run_times": {"this_property": ["The learned potential PET-MAD, relaxations and nudged elastic bands for a vacancy's hops (95 atoms, at least 5 paths, minima and saddles relaxed again with 191 atoms): 9.2 min on 16 vCPUs (AMD EPYC).", "The learned potential PET-MAD, finite-difference Hessian to precondition DFT's steps, 2 runs (95 atoms): 93 to 97 s each on 4 vCPUs (Intel Xeon).", "r²SCAN single point, 2 runs (95 atoms, 1 k-point, charged cell): 23 s to 1.9 min each on 4 vCPUs.", "Together these used 2.8 vCPU-hours."]}}